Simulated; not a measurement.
{"formula": "C8H8Br2O2", "space_group": "P2_1/c", "property": "effective masses", "method": {"name": "r²SCAN+rVV10 without spin–orbit coupling or phonons, as the bare bands' conductivity masses, averaged over each edge's carriers at 300 K", "program": "The DFT code and BoltzTraP2 26.3.1"}, "notes": ["A carrier's mass is the harmonic mean over directions.", "The distance to the next band is the least at one k-point, among the states within 0.1 eV of the edge.", "Coordinates of k are in the reciprocal axes of the conventional cell.", "The remaining notes are on the crystal's structure and ground state.", "In a crystal of molecules, the gap in r²SCAN+rVV10 was typically 35 to 45% narrower than by G₀W₀ in our tests."], "caution": "Some of these results are doubtful; see the notes after them.", "values": {"electron_mass_mₑ": 2.0, "electron_masses_by_direction_mₑ": {"at 12° from the normal to the bc plane": 1.1, "along b": 1.9, "at 12° from c": 19}, "electron_density_of_states_mass_mₑ": 3.2, "effective_density_of_conduction_states_at_300_K_per_cm3": 1.4e+20, "conduction_bottom_at": "zone-boundary point k = (0.5, 0, 0)", "distance_to_the_next_conduction_band_eV": 0.22, "hole_mass_mₑ": 6.2, "hole_masses_by_direction_mₑ": {"at 15° from a": 3.4, "at 15° from the normal to the ab plane": 10, "along b": 11}, "hole_density_of_states_mass_mₑ": 7.4, "effective_density_of_valence_states_at_300_K_per_cm3": 5.1e+20, "valence_top_at": "zone-boundary point k = (0.5, 0, 0)", "distance_to_the_next_valence_band_eV": 0.0}, "structure": {"cell": {"a": 6.366, "b": 8.321, "c": 10.662, "beta": 126.31}, "sites": [["C", "4e", 0.0949, 0.026, 0.1564], ["C", "4e", 0.1068, 0.5368, 0.8772], ["C", "4e", 0.1152, 0.0777, 0.9386], ["C", "4e", 0.2063, 0.1017, 0.0917], ["H", "4e", 0.0989, 0.0121, 0.6769], ["H", "4e", 0.135, 0.6649, 0.8687], ["H", "4e", 0.2077, 0.1402, 0.8942], ["H", "4e", 0.2255, 0.5011, 0.9988], ["O", "4e", 0.1987, 0.0572, 0.3069], ["Br", "4e", 0.4959, 0.2391, 0.2198]], "relaxed_in": "r²SCAN+rVV10", "starting_structure": "a measured one from the Crystallography Open Database"}, "ground_state": {"method": "r²SCAN+rVV10", "program": "dft", "energy_above_hull_meV_per_atom": 279, "magnetic_order": "none"}, "notes_on_the_results": {"notes": ["The remaining notes are on the crystal's structure and ground state.", "Its volume ends 6% smaller than in the measured structure from which it began. The calculation leaves out thermal and zero-point expansion."], "on_the_method": {"known_error": "We have no test on crystals of molecules or on bands as narrow as its holes', whose masses depend strongly on the functional, and whose real carriers often hop as small polarons."}}, "run_times": {"this_property": ["r²SCAN+rVV10 single point with band energies, 6 runs (40 atoms, 24 k-points): from 9 s (bands at 40 k-points) to 28 s (bands at 320 k-points) on 16 vCPUs (AMD EPYC), summing to 2.0 min.", "BoltzTraP2, band interpolation and Boltzmann transport (40 atoms, 4 bands, 546 irreducible k-points): 11 s on 4 vCPUs (Intel Xeon).", "Together these used 33 vCPU-minutes."]}}